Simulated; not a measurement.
{"formula": "Ba2SrNpO6", "space_group": "P2_1/c", "property": "band gap", "method": {"name": "HSE06, without phonons or spin–orbit coupling", "program": "dft", "known_error": "We have no test on such magnets, and in our tests on four magnetic dioxides of actinides HSE06 missed the measured gap by 0.3 eV on average."}, "notes": ["Whether the gap is direct is judged in the zone of the magnetic cell, which is twice as large as the crystal's primitive cell and folds its bands.", "Spin–orbit coupling, which is left out, splits a partly filled f shell, and may change this gap markedly.", "The remaining notes are on the crystal's structure and ground state.", "A partly filled 5f shell has several states in r²SCAN, and a calculation can end in one that is up to 0.1 eV per atom above the lowest, with another gap and another ranking of the magnetic orders.", "The ground state's moments on neptunium are the spins alone, without the orbital moments that spin–orbit coupling brings. The real moments on neptunium, and their order, may be quite different, or they may vanish.", "r²SCAN puts the filled 5f levels of neptunium too high and the empty ones too low, so the real gap may be much wider than r²SCAN's, as it was by 1.5 to 2 eV in our tests of three dioxides.", "r²SCAN can choose the wrong magnetic order, or give one to a crystal that really has none."], "caution": "The crystal's structure or ground state is in some doubt; see the notes after the results.", "structure": {"cell": {"a": 6.234, "b": 6.271, "c": 10.76, "beta": 125.05}, "sites": [["Ba", "4e", 0.2576, 0.0324, 0.7496], ["Sr", "2a", 0, 0, 0], ["Np", "2d", 0.5, 0, 0.5], ["O", "4e", 0.1883, 0.0275, 0.2738], ["O", "4e", 0.2796, 0.6926, 0.042], ["O", "4e", 0.3606, 0.2358, 0.0502]], "relaxed_in": "r²SCAN", "starting_structure": "a calculated one from the Alexandria database"}, "values": {"band_gap_eV": 4.37, "gap_type": "direct", "least_direct_gap_eV": 4.37, "band_gap_with_spin_orbit_eV": null}, "ground_state": {"method": "r²SCAN", "program": "dft", "energy_above_hull_meV_per_atom": 0, "band_gap_eV": 2.28, "band_gap_with_spin_orbit_eV": 1.93, "magnetic_order": "antiferromagnetic", "kind_of_order_is_decided_in_this_method": false}, "notes_on_the_results": {"notes": ["HSE06 with spin–orbit coupling isn't set up here for magnets. The change that the coupling makes in r²SCAN would leave a gap of 4.02 eV, but what it does to this partly filled shell there needn't hold in HSE06.", "The remaining notes are on the crystal's structure and ground state.", "The magnetic order is undecided, since the lowest states are too close to rank with confidence.", "The ground state's band edges weren't searched for again with spin–orbit coupling, so its gap with that may be too wide."]}, "run_times": {"this_property": ["HSE06 single point with band energies, 2 runs (40 atoms, 12 k-points, bands at 6 k-points, spin-polarised): 13 to 16 min each on 32 vCPUs (Intel Xeon).", "PBEsol+U single point, 2 runs (40 atoms, 9 k-points, spin-polarised): 29 to 38 s each on 4 vCPUs (Intel Xeon).", "PBEsol+U search for the lowest filling of the orbitals (40 atoms, 9 k-points, spin-polarised, light settings): 46 s on 4 vCPUs (Intel Xeon).", "Together these used 16 vCPU-hours."]}}